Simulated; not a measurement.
{"formula": "Sr2SnO4", "space_group": "P4_2/ncm", "property": "Bader charges", "method": {"name": "r²SCAN, with Bader's analysis of the density", "program": "our DFT code", "known_error": "In our tests on over 100 crystals, our DFT code's and VASP's mean charges of an element differed by 0.01 e in the median, and by about 0.3 e at most, in perchlorates, where our DFT code's match a calculation with all the electrons."}, "notes": ["A Bader charge is not an oxidation state: in a salt it's usually smaller, and in an alloy it also counts how the atoms share the space.", "Our own script averages the atoms' charges, and gives any maximum of the density on a bond between two like atoms of a non-metal or metalloid to those atoms.", "The values leave out spin–orbit coupling.", "The remaining notes are on the crystal's structure and ground state.", "The gap in r²SCAN is typically 20 to 30% too narrow, by our tests."], "values": {"mean_charges_e": {"Sr": 1.6, "Sn": 2.55, "O": -1.44}, "mean_basin_volumes_Å3": {"Sr": 17.1, "Sn": 9.4, "O": 15.1}}, "structure": {"origin_choice": 2, "cell": {"a": 5.772, "c": 12.501}, "sites": [["Sr", "8i", 0.0117, 0.0117, 0.1468], ["Sn", "4c", 0, 0, 0.5], ["O", "4a", 0.75, 0.25, 0], ["O", "4e", 0.25, 0.25, 0.4752], ["O", "8i", 0.0365, 0.0365, 0.6628]], "relaxed_in": "r²SCAN", "starting_structure": "a calculated one from the Materials Project"}, "ground_state": {"method": "r²SCAN", "program": "our DFT code", "energy_above_hull_meV_per_atom": 0, "magnetic_order": "none"}, "run_times": {"this_property": ["Our DFT code, r²SCAN single point with Bader charges (28 atoms, 100 k-points): 18 s on 4 vCPUs (AMD EPYC)."]}}